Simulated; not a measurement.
{"formula": "Ca2Ni6SiP", "space_group": "R-3m", "property": "orbital make-up of the electronic states", "method": {"name": "r²SCAN, with Löwdin's projections of the states", "program": "our DFT code", "known_error": "In our tests on 61 crystals, our DFT code and VASP agreed within 0.05 eV on a centre and 1 point on a share nine times in ten, but another choice of orbitals often changes a share by 10 to 60% of itself, and typically moves a centre by 0.1 eV, or by 0.3 for an early metal's d and 0.7 for a metal's p."}, "notes": ["Our DFT code projects the states on free atoms' orbitals, made orthogonal by Löwdin's method, and our own script averages over energy, so counts and shares are approximate.", "A shell's centre is the mean energy of the middle 80% of its filled states, over all its element's atoms, and its marks are the means around their 10% and 90% points. Its count includes its share of the bonds, so a formally empty shell has one too.", "Energies are from the Fermi level, and states are counted down to −12 eV, or −17 for Si 3p and P 3p. A shell may have gaps between its marks, so its centre is a mean and needn't be a level. Weight in a distant band can pull a mark far out, and the centre too.", "Densities of states are of both spins, and are converged to about 5%, except beside narrow peaks and in dips. Those at the Fermi level are averaged over about 0.1 eV, so beside a steep edge they take in its tail.", "The rest of the states lies in shells that aren't named, such as most elements' outer s, or in no orbital, as between the atoms. Most metals' empty p shells aren't projected on, so their neighbours' counts and shares take in part of that weight.", "The empty d shell of Ca is projected on for the shares, and not for the counts.", "The d shell of Ca is wide enough to take in part of the neighbours' states, so its weight at the Fermi level can be too high."], "values": {"filled_shells": {"Ni 3d": {"electrons_per_atom": 9.0, "centre_eV": -1.92, "lower_mark_eV": -3.5, "upper_mark_eV": -0.8}, "Si 3p": {"electrons_per_atom": 3.4, "centre_eV": -3.79, "lower_mark_eV": -5.8, "upper_mark_eV": -1.2}, "P 3p": {"electrons_per_atom": 4.1, "centre_eV": -5.1, "lower_mark_eV": -6.6, "upper_mark_eV": -1.5}}, "states_at_the_fermi_level_per_eV_per_atom": 0.46, "mean_states_per_eV_per_atom_in_ranges_from_the_fermi_level": {"−1.5 to 0 eV": 1.57, "−0.3 to 0 eV": 0.66, "0 to 0.3 eV": 0.47, "0 to 1.5 eV": 0.44}, "shares_at_the_fermi_level_percent": {"Ni 3d": 61, "Ca 3d": 9, "Si 3p": 8, "P 3p": 3, "the rest": 20}, "states_at_the_fermi_level_per_eV_per_atom_of_its_element": {"Ca 3d": 0.2, "Ni 3d": 0.46, "Si 3p": 0.37, "P 3p": 0.15}}, "structure": {"cell": {"a": 5.917, "c": 15.097}, "sites": [["Ca", "6c", 0, 0, 0.2914], ["Ni", "18h", 0.1346, 0.8654, 0.1193], ["Si", "3a", 0, 0, 0], ["P", "3b", 0, 0, 0.5]], "relaxed_in": "r²SCAN", "starting_structure": "a calculated one from the Alexandria database"}, "ground_state": {"method": "r²SCAN", "program": "our DFT code", "energy_above_hull_meV_per_atom": 90, "magnetic_order": "none"}, "notes_on_the_results": {"notes": ["Within 1.5 eV of the Fermi level the density of states, per eV and atom and averaged over about 0.1 eV, is highest (3.13) at −1.10 eV. It stays above half of that from −2.03 to −0.78 eV, which reaches beyond those 1.5 eV. Within 1.5 eV of the Fermi level it is lowest (0.22) at −0.50 eV."]}, "run_times": {"this_property": ["Our DFT code, r²SCAN single point with density of states, 2 runs (10 atoms, 8×8×8 k-mesh, 14×14×14 k-mesh for the density of states): 21 to 22 s each on 16 vCPUs (AMD EPYC).", "Of these, the runs added for the analysis of the shells (methods run: r²SCAN) used 5.6 vCPU-minutes.", "Of these, the runs added for the analysis of the Fermi level (methods run: r²SCAN) used 5.9 vCPU-minutes.", "A calculation may also rest on runs that weren't added for it."]}}